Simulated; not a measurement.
{"guest": "N", "face": "γ-TiAl(110)", "about": "N in place of Ti, from the face inwards. That bears on whether it gathers at the face of a growing film of TiAl, or is buried in it. The face was cut from the crystal with a = 2.81, c = 4.06 Å, with Al outermost. Its indices are those of the usual four-atom cell, whose a is √2 times that one. In r²SCAN+rVV10 a thinner clean slab has a lower magnetic state, which isn't used.", "method": "Plane-wave PAW DFT in VASP 6.6.1, with its usual datasets at 450 eV. rev-vdW-DF2 made the structures, from the proposals of the learned potential PET-MAD. RPBE, BEEF-vdW and r²SCAN+rVV10 are single points on those, with all lengths scaled to each one's own lattice. The face is an ideal one, in a small cell with no other defect, and energies are electronic unless they say otherwise. The slab is Al30Ti24, 11.2 Å thick with its lowest 18 atoms held, in a cell of 0.68 nm² by 24.7 Å. Its k-mesh is 3×3 for structures and 4×4 shifted for energies, which are extrapolated from a Gaussian smearing of 0.2 eV, and have a dipole correction. The slab's runs have no spin, and each state was tested for a magnet from one start in rev-vdW-DF2. Against rev-vdW-DF2's, lengths are +1.2% in RPBE, +0.4% in BEEF-vdW, +0.0% in r²SCAN+rVV10. The guest is counted from NH3 less 3/2 H2, in the gas, and the atom that it replaces from solid Ti, which needn't be in equilibrium with this compound.", "search": "One Ti atom was replaced in each of 2 of its planes. At each site, PET-MAD relaxed 32 starts up to 1.5 Å off the site, and DFT the lowest one or two that stayed within 2.4 Å of it and left the other atoms on theirs. Any structure in which whole planes of the film had slid was set aside, even if lower, since these values are for the unfaulted film. The guest may be lower between the atoms, on top of the face, or where a neighbour has filled the site, none of which is sought here, and nor is any barrier.", "known_errors": ["Our check against measurements, mostly quoted ones, had only lone atoms in pure metals, with no halogen and only two on a lattice site. It added the interstitials' zero-point energies. For the deepest H's energy against the enthalpy of solution in the bulk, in 14 cases (H), rev-vdW-DF2 was off by a mean 0.11 eV (24% of their mean size), and by 21% in the changes between them, which met our mark. The first figure is 42% in RPBE, 52% in BEEF-vdW and 23% in r²SCAN+rVV10. For the face's state against the deepest, beside the enthalpy of segregation, in 15 cases (C, S, Si and H), rev-vdW-DF2 was off by a mean 0.29 eV (23% of their mean size), and by 56% in the changes between them, which missed our mark. The first figure is 25% in RPBE, 25% in BEEF-vdW and 30% in r²SCAN+rVV10. Those on a lattice site were off by 0.70 eV (50%) and 0.75 eV (79%), against measurements that we had marked beforehand as weak.", "In random samples, the differences between a case's states and tops moved by a mean 0.01 eV (1% of their mean size) and at most 0.10 eV, in 174 cases, with two more k-points each way in rev-vdW-DF2. Lone atoms' formation energies then moved by a mean 0.01 eV (1% of their mean size) and at most 0.14 eV, in 171 cases. The Bader charges' grid wasn't tested.", "Our DFT code, a second code with its own datasets, differed on the energies between states and tops by a mean 0.02 eV (1% of their mean size) and at most 0.14 eV, in 122 cases, and in r²SCAN+rVV10 by a mean 0.02 eV (1% of their mean size) and at most 0.15 eV, in 122 cases. It didn't repeat the formation energies.", "On lattice sites, a larger slab moved those differences in rev-vdW-DF2 by a mean 0.11 eV (13% of their mean size) and at most 0.53 eV, in 18 cases, and the formation energies by a mean 0.09 eV (5% of their mean size) and at most 0.59 eV, in 20 cases.", "Between the atoms, a larger slab moved those differences in rev-vdW-DF2 by a mean 0.08 eV (4% of their mean size) and at most 0.37 eV, in 9 cases, and the formation energies by a mean 0.05 eV (4% of their mean size) and at most 0.20 eV, in 9 cases.", "With three times the starts, on the same potential, 1 of 119 states and 1 of 15 tops were new or over 0.05 eV lower."], "sites": [{"site_under_the_outermost_atoms_Å": 1.3, "the_guest_lies": "beside or over the vacancy, rather than in it", "formation_energy_eV": {"rev-vdW-DF2": 0.5, "RPBE": 1.16, "BEEF-vdW": 0.91, "r²SCAN+rVV10": 0.87, "range": "0.66 eV, 77% of their mean size", "signs": "agree"}, "energy_over_that_at_4.2_Å_eV": {"rev-vdW-DF2": 0.15, "RPBE": 0.27, "BEEF-vdW": 0.16, "r²SCAN+rVV10": 0.28, "range": "0.13 eV, 60% of their mean size", "signs": "agree"}, "in_rev-vdW-DF2": {"move_off_the_site_Å": 1.88, "height_over_the_clean_face's_outermost_atoms_Å": -2.6, "nearest_neighbours_Å": {"Ti": [1.96, 2.03, 2.12], "Al": [2.02, 2.03]}, "bader_charge_e": -2.04, "largest_move_of_a_film_atom_Å": 0.6, "it_and_its_neighbours_Å": "N 0.00 0.00 -2.60; Ti 0.46 -1.21 -1.13; Al -1.91 -0.65 -2.63; Al 1.91 0.69 -2.61; Ti -0.43 1.29 -4.11; Ti 0.46 -1.38 -4.15"}}, {"site_under_the_outermost_atoms_Å": 4.2, "the_guest_lies": "beside or over the vacancy, rather than in it", "formation_energy_eV": {"rev-vdW-DF2": 0.35, "RPBE": 0.89, "BEEF-vdW": 0.75, "r²SCAN+rVV10": 0.59, "range": "0.54 eV, 84% of their mean size", "signs": "agree"}, "in_rev-vdW-DF2": {"move_off_the_site_Å": 1.92, "height_over_the_clean_face's_outermost_atoms_Å": -2.77, "nearest_neighbours_Å": {"Ti": [1.99, 2.0, 2.13], "Al": [2.0, 2.0]}, "bader_charge_e": -2.02, "largest_move_of_a_film_atom_Å": 0.12, "it_and_its_neighbours_Å": "N 0.00 0.00 -2.77; Ti -0.47 1.36 -4.14; Al -1.89 -0.66 -2.78; Ti 0.43 -1.29 -1.30; Al 1.90 0.64 -2.79; Ti -0.46 1.40 -1.22"}}], "run_times": ["rev-vdW-DF2 single points on a crystal at several volumes in VASP, 2 runs (2 atoms): 267 to 539 s each on 16 vCPUs (AMD EPYC, Intel Xeon).", "RPBE single points on a crystal at several volumes in VASP, 2 runs (2 atoms): 44 to 63 s each on 16 vCPUs (AMD EPYC).", "BEEF-vdW single points on a crystal at several volumes in VASP, 2 runs (2 atoms): 256 to 542 s each on 16 vCPUs (AMD EPYC, Intel Xeon).", "r²SCAN+rVV10 single points on a crystal at several volumes in VASP, 2 runs (2 atoms): 143 to 160 s each on 16 vCPUs (AMD EPYC).", "a search with the learned potential PET-MAD, 3 runs (54 atoms): 42 to 105 s each on 16 vCPUs (AMD EPYC).", "rev-vdW-DF2 relaxation of a slab in VASP, with the learned potential PET-MAD choosing the steps, 7 runs (54 atoms): 549 to 1,161 s each on 16 vCPUs (AMD EPYC, Intel Xeon).", "rev-vdW-DF2 single point on a slab in VASP, with Bader's charges by critic2, 4 runs (54 atoms): 443 to 754 s each on 16 vCPUs (AMD EPYC, Intel Xeon).", "RPBE, BEEF-vdW and r²SCAN+rVV10 single points on a slab in VASP, 3 runs (54 atoms): 2,224 to 2,834 s each on 16 vCPUs (AMD EPYC, Intel Xeon).", "rev-vdW-DF2 test for spin in VASP, 3 runs (54 atoms): 1,314 to 1,906 s each on 16 vCPUs (AMD EPYC, Intel Xeon).", "rev-vdW-DF2 relaxation of a molecule, and its single points in four functionals, in VASP, 2 runs (2 to 4 atoms): 132 to 197 s each on 16 vCPUs (AMD EPYC, Intel Xeon)."]}